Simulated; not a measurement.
{"formula": "Fe13Co3", "space_group": "Amm2", "property": "relaxed structure and formation energy", "method": {"name": "r²SCAN", "program": "dft", "known_error": "On magnetic metals in our tests, it missed measured formation enthalpies by 0.08 eV per atom and volumes by 2% on average. Its competing phases and elements may have used any of our builds. Put on one zero, their energies agreed within 0.13 meV per atom in nine of ten, but about one magnetic run in fifty ended in another state."}, "notes": ["A learned potential took the relaxation's first steps, and DFT finished it. No distortion of lower symmetry was looked for, except any that an order of spins or orbitals brings, so the crystal may be unstable against one.", "The hull is built from a list of measured and predicted phases of these elements, in the same method. Most of those were relaxed by a learned potential and then loosely by DFT, which in a few left the potential's cell as it was.", "In our tests the cohesive energies of 22 transition metals missed by 0.4 eV per atom on average, and a compound carries its elements' errors in proportion.", "The states at the Fermi level are averaged over about 0.1 eV.", "A label such as Fe1 counts that element's sites, in the structure's order.", "The formation energy is relative to ferromagnetic bcc Fe and ferromagnetic fcc Co (lower in r²SCAN than its usual form).", "r²SCAN puts the magnetic metals Cr, Fe and Co too low in energy beside many of their compounds, so one that has been made can seem unstable, most of all where that element is among its competing phases. In our tests, the formation energies of CoSb, Co₂P, Zr₂Co, HfCo₂, FeGe, FeSi and Cr₃Si lay about 0.1 to 0.2 eV per atom above measured ones, but those of Pt's alloys with Cr or Fe (CrPt₃, FePt, FePt₃ and Fe₃Pt) lay about as far below.", "r²SCAN can give a metal moments that are too large, or that the real one lacks, and can choose the wrong order."], "structure": {"cell": {"a": 5.68, "b": 8.063, "c": 8.054}, "sites": [["Fe", "2a", 0, 0, 0], ["Fe", "2a", 0, 0, 0.4927], ["Fe", "2b", 0.5, 0, 0.4933], ["Fe", "4c", 0.2517, 0, 0.7469], ["Fe", "4d", 0, 0.2475, 0.2462], ["Fe", "4e", 0.5, 0.2458, 0.2454], ["Fe", "8f", 0.2518, 0.248, 0.9955], ["Co", "2b", 0.5, 0, 0.9959], ["Co", "4c", 0.2508, 0, 0.245]], "relaxed_in": "r²SCAN", "before_relaxation": {"source": "a calculated one from the Alexandria database", "space_group": "Amm2", "cell": {"a": 5.684, "b": 8.063, "c": 8.058}, "sites": [["Fe", "2a", 0, 0, 0], ["Fe", "2a", 0, 0, 0.4958], ["Fe", "2b", 0.5, 0, 0.497], ["Fe", "4c", 0.2508, 0, 0.7486], ["Fe", "4d", 0, 0.2492, 0.2479], ["Fe", "4e", 0.5, 0.2477, 0.2478], ["Fe", "8f", 0.251, 0.2491, 0.9978], ["Co", "2b", 0.5, 0, 0.9969], ["Co", "4c", 0.2501, 0, 0.2476]]}}, "values": {"formation_energy_eV_per_atom": -0.089, "energy_above_hull_meV_per_atom": 13, "cohesive_energy_eV_per_atom": 4.77, "band_gap_eV": 0.0, "states_at_fermi_level_per_eV_per_atom": 0.45, "unenhanced_sommerfeld_coefficient_mJ_per_K2_per_mol_of_atoms": 1.05, "density_g_per_cm3": 8.13, "volume_Å3_per_atom": 11.53, "magnetic_order": "ferromagnetic", "kind_of_order_is_decided_in_this_method": true, "net_moment_μB_per_formula_unit": 39.84, "dimensions_of_bonding": 3, "is_polar": true, "nearest_neighbours_Å": {"Fe–Co": 2.43}, "neighbours": {"Fe1 and Fe6": "4 Co (2 at 2.43 to 2.44 and 2 at 2.82 to 2.88 Å) and 10 Fe (6 at 2.46 to 2.49 and 4 at 2.81 to 2.88 Å)", "Fe2, Fe3 and Fe5": "2 Co at 2.45 Å and 12 Fe (6 at 2.46 to 2.50 and 6 at 2.81 to 2.88 Å)", "Fe4": "1 Co at 2.45 Å and 13 Fe (7 at 2.48 to 2.50 and 6 at 2.82 to 2.87 Å)", "Fe7": "3 Co (1 at 2.45, 1 at 2.83 and 1 at 2.86 Å) and 11 Fe (7 at 2.46 to 2.48 and 4 at 2.82 to 2.87 Å)", "Co1": "12 Fe (6 at 2.45 and 6 at 2.82 to 2.88 Å) and 2 Co at 2.46 Å", "Co2": "11 Fe (7 at 2.43 to 2.45 and 4 at 2.83 to 2.86 Å) and 3 Co (1 at 2.46, 1 at 2.83 and 1 at 2.85 Å)"}, "lowest_mixture_of_other_formulas": [{"formula": "Fe4Co", "space_group": "I4/mmm", "share_of_atoms": 0.938, "formation_energy_eV_per_atom": -0.109, "structure_is_from": "Alexandria"}, {"formula": "Fe", "share_of_atoms": 0.062}], "energy_above_that_mixture_meV_per_atom": 13}, "notes_on_the_results": {"notes": ["Another structure of this formula, one from the Materials Project in space group P4/mmm, lies 6 meV per atom below the crystal. That structure has a formation energy of −0.095 eV per atom and 11.5 Å³ per atom, and is listed with 16 atoms in its primitive cell. On its own mesh of k-points, that structure's gap is zero in r²SCAN."]}, "run_times": {"relaxation_and_ground_state": ["The learned potential PET-OMat, first guess at the structure, which DFT may not use (16 atoms): 9 s on 4 vCPUs (AMD EPYC).", "r²SCAN single point, 2 runs (16 atoms): 26 s (48 k-points, spin-polarised) and 33 s (250 k-points, light settings) on 4 vCPUs (AMD EPYC).", "r²SCAN single point, 54 runs (spin-polarised): from 17 s (16 atoms, 256 k-points, light settings) to 98 s (32 atoms, 128 k-points, light settings) on 16 vCPUs (AMD EPYC), summing to 32 min.", "r²SCAN relaxation, 5 runs (16 atoms, 200 k-points, spin-polarised): from 27 s (2 steps) to 59 s (8 steps) on 16 vCPUs (AMD EPYC), summing to 3.5 min.", "r²SCAN single point with band energies (16 atoms, 432 k-points, bands at 185 k-points, spin-polarised): 83 s on 16 vCPUs (AMD EPYC).", "Together these used 10 vCPU-hours."]}}